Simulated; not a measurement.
{"material": "amorphous Er₀.₆Si₀.₄O₁.₇ on Si", "family": "amorphous insulators on silicon, germanium and other cubic channels", "design": {"channel": "Si", "host": "Er", "guest": "Si", "share": 0.4, "nitrogen": 0}, "what": "one cell of amorphous Er₀.₆Si₀.₄O₁.₇", "formula": "Er24O68Si16", "method": "Quenched from the melt with the learned potential PET-MAD, which also gave the vibrations, and relaxed with its cell in r²SCAN (our DFT code). The gap with vibrations is from one snapshot, so its difference from the gap at rest is noisy. A gap is at Γ. It passes over one filled level for every 20 anions, and up to as many empty ones that are spread over fewer than ten atoms. The optical permittivity is from r²SCAN in VASP.", "check_against_measurements": {"summary": "This method failed its check, against internal photoemission from one group on 12 channels and photoemission from seven groups on silicon. Between channels, a change in the insulator's conduction edge over the channel's valence edge was 0.68 eV off (root mean square), where 0.5 was allowed and predicting no change gives 0.70. A change of insulator was 0.69 eV off for electrons, against 0.64, and 0.87 for holes, against 0.92. Without silica, both were about twice as far off as predicting no change. Against internal photoemission, the conduction edges of insulators other than silica lay 0.5 eV too low on silicon, on average, and 0.5 eV too high on germanium. Barriers for holes were 0.7 eV too high on average, and Al₂O₃'s and HfO₂'s on silicon 0.9 to 2.3 eV too high. Nine of the alloy channels weren't compared, SiGe among them. The channel's gap, which the barrier for electrons subtracts, is unchecked, as are the density, the permittivity and the bonds.", "properties": {}}, "known_limit": "Where our DFT code holds a lanthanide's 4f shell in the core, it uses pslibrary's PAW files with an added f projector. That projector was set by agreement with VASP, so a repeat in VASP isn't wholly independent.", "caveats": ["The learned potential treated Er as Y. DFT has Er with its 4f shell in the core, so the edges leave out any 4f levels.", "By our own rule, a cell is partly crystallised if its cations' strongest Bragg peak is over half a perfect crystal's. Glassy ones have 0.15 to 0.4 of it, and some lie between.", "The hybrid's gaps of these glasses can miss those of real films by about 2 eV either way. Silica's is 9.9 eV against a measured 8.9 (Afanas'ev and Stesmans, 2000)."], "quench_ps": 13.8, "partly_crystallised": false, "density_g_cm3": 6.204, "optical_permittivity_zz": 3.073, "gap_ev": {"r2scan": 4.75, "hse06": 5.816, "dielectric_dependent_pbe0": 7.271, "dielectric_dependent_pbe0_with_vibrations": 6.96}, "cations": {"Er": {"anions_around": 6.458, "median_bond_angstrom": 2.273}, "Si": {"anions_around": 4.0, "median_bond_angstrom": 1.625}}, "largest_force_left_ev_angstrom": 0.026, "structure_from_learned_potential": {"lattice_angstrom": [[11.548, 0.0, 0.0], [0.0, 11.548, 0.0], [0.0, 0.0, 11.548]], "sites_fractional": [["O", 0.7146, 0.3756, 0.9021], ["O", 0.1391, 0.7703, 0.3108], ["Er", 0.8057, 0.638, 0.4501], ["O", 0.6042, 0.2369, 0.3128], ["O", 0.5365, 0.5983, 0.2172], ["O", 0.3391, 0.3078, 0.8565], ["O", 0.4067, 0.8455, 0.1401], ["O", 0.3425, 0.1648, 0.5905], ["O", 0.4795, 0.4595, 0.3925], ["Er", 0.8662, 0.8321, 0.1932], ["O", 0.3386, 0.6452, 0.0289], ["Si", 0.973, 0.5431, 0.8293], ["O", 0.2375, 0.6122, 0.5876], ["Si", 0.625, 0.4392, 0.989], ["O", 0.7565, 0.988, 0.8331], ["Si", 0.7993, 0.7218, 0.7544], ["O", 0.1307, 0.549, 0.362], ["Si", 0.2423, 0.2225, 0.5052], ["Si", 0.7791, 0.9503, 0.4353], ["O", 0.3523, 0.3369, 0.1698], ["O", 0.1357, 0.3347, 0.2586], ["O", 0.1181, 0.6303, 0.1487], ["Si", 0.6805, 0.5741, 0.201], ["Er", 0.5556, 0.8119, 0.5762], ["Si", 0.4904, 0.5971, 0.3559], ["Er", 0.4706, 0.2617, 0.712], ["O", 0.7996, 0.9993, 0.3038], ["O", 0.9131, 0.8013, 0.77], ["Si", 0.1937, 0.6619, 0.7114], ["O", 0.4173, 0.071, 0.0547], ["Er", 0.4636, 0.0727, 0.4462], ["Er", 0.2542, 0.7683, 0.4629], ["Si", 0.2448, 0.2022, 0.8684], ["Er", 0.0865, 0.5007, 0.5427], ["Er", 0.4684, 0.9902, 0.8734], ["O", 0.2807, 0.6298, 0.8161], ["O", 0.9816, 0.4515, 0.1297], ["O", 0.7168, 0.7019, 0.1537], ["O", 0.9525, 0.4061, 0.8358], ["Er", 0.3609, 0.4467, 0.9971], ["O", 0.1262, 0.2401, 0.8019], ["O", 0.4785, 0.0398, 0.2617], ["Si", 0.8789, 0.3534, 0.4751], ["Er", 0.1942, 0.8266, 0.1352], ["O", 0.5459, 0.5499, 0.9535], ["O", 0.3885, 0.8969, 0.5138], ["O", 0.1292, 0.1534, 0.5499], ["Er", 0.5261, 0.7272, 0.0436], ["Er", 0.743, 0.1719, 0.9129], ["O", 0.2308, 0.3635, 0.5055], ["Er", 0.2318, 0.1867, 0.1903], ["O", 0.9443, 0.4036, 0.3594], ["O", 0.3011, 0.0825, 0.8179], ["Er", 0.6213, 0.3509, 0.4625], ["O", 0.8292, 0.8756, 0.0089], ["O", 0.9725, 0.3438, 0.5783], ["O", 0.5469, 0.9399, 0.7062], ["O", 0.9975, 0.6015, 0.955], ["Si", 0.0713, 0.6507, 0.2866], ["Er", 0.6855, 0.0653, 0.6588], ["O", 0.4172, 0.8015, 0.8881], ["O", 0.3551, 0.6339, 0.3498], ["O", 0.6936, 0.1675, 0.0918], ["O", 0.6021, 0.9027, 0.9882], ["O", 0.1947, 0.1941, 0.0028], ["O", 0.1335, 0.906, 0.504], ["Er", 0.9883, 0.1735, 0.6889], ["Er", 0.7784, 0.1784, 0.2556], ["O", 0.8463, 0.5865, 0.7763], ["O", 0.5889, 0.3936, 0.6564], ["O", 0.8483, 0.0037, 0.5476], ["O", 0.7229, 0.5233, 0.3217], ["O", 0.5705, 0.1824, 0.5572], ["Er", 0.2186, 0.9957, 0.6445], ["O", 0.934, 0.6663, 0.2797], ["Er", 0.5199, 0.2133, 0.1492], ["Er", 0.9814, 0.8488, 0.5885], ["O", 0.0245, 0.8936, 0.1047], ["Er", 0.2933, 0.4354, 0.3337], ["O", 0.936, 0.1308, 0.9201], ["Er", 0.7635, 0.4026, 0.7226], ["O", 0.789, 0.4508, 0.5272], ["O", 0.7356, 0.7253, 0.6294], ["O", 0.1626, 0.4487, 0.0017], ["O", 0.0454, 0.9972, 0.726], ["Si", 0.0705, 0.536, 0.0568], ["O", 0.7058, 0.7567, 0.8546], ["O", 0.5253, 0.3441, 0.0145], ["Si", 0.3027, 0.7269, 0.9178], ["O", 0.1912, 0.8076, 0.945], ["O", 0.8306, 0.8218, 0.4174], ["O", 0.3004, 0.192, 0.3777], ["O", 0.5742, 0.1481, 0.8158], ["Si", 0.722, 0.8833, 0.9204], ["O", 0.5701, 0.6731, 0.4417], ["O", 0.699, 0.4727, 0.1047], ["Er", 0.0252, 0.2842, 0.9705], ["O", 0.9466, 0.2436, 0.1803], ["O", 0.8001, 0.2159, 0.7215], ["Er", 0.9879, 0.9341, 0.9113], ["O", 0.8022, 0.2455, 0.439], ["O", 0.2601, 0.9974, 0.1997], ["O", 0.1735, 0.7967, 0.6938], ["Si", 0.0011, 0.3593, 0.2373], ["O", 0.6421, 0.9555, 0.4778], ["O", 0.9761, 0.6548, 0.5325], ["Si", 0.3979, 0.9818, 0.164], ["O", 0.0773, 0.5769, 0.7384]]}, "structure_after_r2scan": {"lattice_angstrom": [[11.824, 0.194, 0.415], [0.194, 11.132, 0.047], [0.415, 0.047, 11.306]], "sites_fractional": [["O", 0.7417, 0.3581, 0.9201], ["O", 0.1402, 0.7767, 0.3148], ["Er", 0.8163, 0.631, 0.4531], ["O", 0.6004, 0.2354, 0.3214], ["O", 0.5377, 0.6088, 0.2141], ["O", 0.3417, 0.2846, 0.8736], ["O", 0.4221, 0.8341, 0.1311], ["O", 0.344, 0.1816, 0.6045], ["O", 0.4642, 0.4588, 0.3905], ["Er", 0.8637, 0.8237, 0.1673], ["O", 0.3835, 0.6131, 0.9967], ["Si", 0.9788, 0.5345, 0.8332], ["O", 0.2178, 0.6561, 0.5747], ["Si", 0.6469, 0.4334, 0.0016], ["O", 0.7638, 0.992, 0.8105], ["Si", 0.8011, 0.7116, 0.7468], ["O", 0.1154, 0.5406, 0.3595], ["Si", 0.2464, 0.238, 0.5219], ["Si", 0.7595, 0.9287, 0.4204], ["O", 0.3495, 0.3266, 0.1733], ["O", 0.1227, 0.3157, 0.2685], ["O", 0.114, 0.6386, 0.146], ["Si", 0.6766, 0.5746, 0.2117], ["Er", 0.5607, 0.8227, 0.5529], ["Si", 0.4587, 0.5976, 0.3414], ["Er", 0.4711, 0.2695, 0.7174], ["O", 0.8094, 0.9753, 0.2899], ["O", 0.9063, 0.7985, 0.7557], ["Si", 0.1875, 0.6818, 0.7149], ["O", 0.4162, 0.0752, 0.0607], ["Er", 0.4695, 0.0946, 0.4494], ["Er", 0.2846, 0.7868, 0.4366], ["Si", 0.2469, 0.1806, 0.8854], ["Er", 0.0832, 0.5171, 0.5488], ["Er", 0.4778, 0.9878, 0.864], ["O", 0.2945, 0.6391, 0.7886], ["O", 0.9867, 0.449, 0.1334], ["O", 0.7282, 0.6919, 0.1455], ["O", 0.9751, 0.3917, 0.8407], ["Er", 0.3562, 0.4233, 0.0059], ["O", 0.1369, 0.2218, 0.817], ["O", 0.477, 0.0351, 0.2646], ["Si", 0.8725, 0.348, 0.4843], ["Er", 0.1847, 0.8375, 0.1297], ["O", 0.6179, 0.5539, 0.9319], ["O", 0.3948, 0.9235, 0.5214], ["O", 0.1364, 0.1655, 0.5658], ["Er", 0.5489, 0.7202, 0.0196], ["Er", 0.7444, 0.165, 0.9099], ["O", 0.228, 0.3833, 0.5207], ["Er", 0.2405, 0.1754, 0.203], ["O", 0.9217, 0.4106, 0.3582], ["O", 0.3021, 0.0555, 0.8301], ["Er", 0.6157, 0.3698, 0.4646], ["O", 0.828, 0.8852, 0.9932], ["O", 0.9753, 0.3514, 0.5704], ["O", 0.5661, 0.9444, 0.6947], ["O", 0.9956, 0.6007, 0.9586], ["Si", 0.0712, 0.6589, 0.2916], ["Er", 0.6932, 0.0798, 0.6442], ["O", 0.4463, 0.7912, 0.8693], ["O", 0.3279, 0.6159, 0.3092], ["O", 0.6949, 0.1596, 0.0973], ["O", 0.6069, 0.915, 0.9796], ["O", 0.1868, 0.1755, 0.0227], ["O", 0.1595, 0.9064, 0.5141], ["Er", 0.9909, 0.2047, 0.7107], ["Er", 0.7725, 0.168, 0.26], ["O", 0.8563, 0.5751, 0.7797], ["O", 0.5737, 0.4141, 0.6652], ["O", 0.8405, 0.955, 0.5262], ["O", 0.6993, 0.5342, 0.3447], ["O", 0.5687, 0.202, 0.5623], ["Er", 0.2173, 0.0052, 0.6526], ["O", 0.9357, 0.6856, 0.2903], ["Er", 0.5249, 0.2088, 0.1554], ["Er", 0.997, 0.8601, 0.5881], ["O", 0.0224, 0.8893, 0.0803], ["Er", 0.2806, 0.427, 0.334], ["O", 0.9323, 0.1332, 0.9128], ["Er", 0.7325, 0.4224, 0.7367], ["O", 0.7792, 0.4474, 0.5408], ["O", 0.7309, 0.6951, 0.6315], ["O", 0.17, 0.4484, 0.0013], ["O", 0.0288, 0.0137, 0.7114], ["Si", 0.0733, 0.5373, 0.0574], ["O", 0.71, 0.7553, 0.855], ["O", 0.5333, 0.3551, 0.0214], ["Si", 0.3359, 0.7122, 0.9032], ["O", 0.2308, 0.7924, 0.9558], ["O", 0.7233, 0.7912, 0.4097], ["O", 0.305, 0.2092, 0.3872], ["O", 0.5787, 0.1543, 0.8145], ["Si", 0.7264, 0.89, 0.9061], ["O", 0.4758, 0.699, 0.4389], ["O", 0.698, 0.454, 0.1306], ["Er", 0.0231, 0.27, 0.9863], ["O", 0.9363, 0.2386, 0.1855], ["O", 0.7976, 0.2329, 0.7152], ["Er", 0.9842, 0.9305, 0.8863], ["O", 0.8023, 0.2355, 0.4462], ["O", 0.2691, 0.9824, 0.218], ["O", 0.1394, 0.8158, 0.7389], ["Si", 0.9938, 0.3523, 0.2439], ["O", 0.6373, 0.9922, 0.4652], ["O", 0.9696, 0.6695, 0.5337], ["Si", 0.4054, 0.9718, 0.1665], ["O", 0.085, 0.5784, 0.7422]]}, "run_times": ["r²SCAN and HSE06 on the channel's crystal in our DFT code (8 atoms): 26 s on 16 vCPUs (Intel Xeon).", "melt, quench and vibrations of the glass with PET-MAD, 6 runs (108 atoms): 852 to 1,133 s each on 4 vCPUs (Intel Xeon).", "r²SCAN relaxation of the glass in our DFT code, 6 runs (108 atoms): 168 to 344 s each on 16 vCPUs (AMD EPYC).", "levels of the glass in our DFT code, once with HSE06 and twice with dielectric-dependent PBE0, 6 runs (108 atoms): 267 to 700 s each on 16 vCPUs (AMD EPYC, Intel Xeon).", "melt and quench of the insulator on the channel with PET-MAD, 10 runs (220 atoms): 887 to 1,510 s each on 16 vCPUs (AMD EPYC, Intel Xeon).", "r²SCAN relaxation of the stack in our DFT code, 10 runs (220 atoms): 114 to 367 s each on 16 vCPUs (AMD EPYC, Intel Xeon)."]}